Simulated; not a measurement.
{"formula": "Ba3Ru2IrO9", "space_group": "R-3m", "property": "phonon spectrum", "method": {"name": "harmonic phonons by finite displacements in r²SCAN", "program": "Our DFT code for the forces and phonopy 4.13 for the interpolation, with our own scripts for the force constants and sums", "known_error": "In our tests of r²SCAN, 11 of 136 crystals with a measured structure had an imaginary mode, and in 7 crystals whose lowest mode was at 20i to 73i cm⁻¹, VASP's lay within 9 cm⁻¹ of it."}, "notes": ["The force constants are from frozen waves at 4 distinct wavevectors, on a superlattice that is at least 11 Å across. The softest waves were calculated again with more k-points.", "The electrons are smeared by 0.15 eV, which weakens any anomaly that comes from the Fermi surface.", "The zone's boundary is listed only where a wave doubles the cell.", "The k-points can move a metal's low modes far: in our tests a denser mesh raised one by half in one metal, and made a large imaginary one real in another.", "The spectrum is that of this magnetic state, and weak moments that the real metal lacks could hide an instability.", "The dispersion's lines are in the reciprocal axes of the conventional cell, and run from Γ up to the wave that doubles the primitive cell. A point with * is interpolated, which is least sure for the lowest branches, and can make a real mode imaginary.", "A negative frequency is an imaginary one.", "Wavevectors q are in the reciprocal axes of the conventional cell.", "The values leave out spin–orbit coupling.", "The remaining notes are on the crystal's structure and ground state.", "Without a U, r²SCAN can turn an insulating oxide or halide with moments into a metal.", "The magnetic orders were compared without spin–orbit coupling, which is strong on Ru, and can change which is lowest.", "r²SCAN can give a metal moments that are too large, or that the real one lacks, and can choose the wrong order."], "caution": "Some of these results are doubtful; see the notes after them.", "values": {"has_imaginary_modes": true, "most_imaginary_frequency_cm-1": -30, "most_imaginary_at": "q = (0, 0, 3/2)", "highest_frequency_cm-1": 637, "optical_frequencies_at_gamma_cm-1": [37, 37, 64, 80, 82, 100, 100, 105, 105, 118, 118, 166, 191, 204, 204, 206, 206, 243, 267, 296, 298, 298, 310, 310, 310, 346, 346, 414, 414, 437, 450, 450, 488, 537, 537, 555, 555, 584, 609, 609, 628, 630], "frequencies_at_zone_boundary_cm-1": {"q = (0, 0, 3/2)": [-30, -30, 62, 62, 64, 72, 81, 100, 100, 106, 114, 114, 116, 116, 134, 150, 161, 161, 246, 246, 256, 288, 298, 298, 298, 305, 308, 308, 348, 348, 421, 421, 430, 430, 462, 478, 545, 545, 556, 556, 603, 610, 610, 616, 637], "q = (0, 1/2, 1)": [58, 65, 68, 76, 83, 87, 93, 94, 96, 106, 112, 121, 123, 148, 159, 185, 189, 191, 209, 223, 263, 264, 280, 288, 301, 317, 321, 335, 349, 369, 413, 422, 425, 443, 458, 471, 545, 549, 554, 563, 570, 582, 590, 610, 618], "q = (1/2, 0, 1/2)": [59, 60, 61, 66, 76, 78, 96, 97, 100, 101, 113, 117, 121, 164, 179, 186, 190, 204, 211, 237, 238, 256, 264, 284, 311, 319, 322, 340, 340, 368, 409, 434, 440, 443, 450, 475, 537, 550, 552, 554, 568, 590, 596, 597, 626]}, "dispersion_cm-1": {"(ζ, 0, 0)": {"ζ = 0": [0, 0, 0, 37, 37, 64, 80, 82, 100, 100, 105, 105, 118, 118, 166, 191, 204, 204, 206, 206, 243, 267, 296, 298, 298, 310, 310, 311, 346, 346, 414, 414, 437, 450, 450, 488, 537, 537, 555, 555, 584, 609, 609, 628, 630], "ζ = 3/4*": [50, 51, 62, 65, 72, 83, 90, 92, 95, 106, 113, 114, 118, 125, 145, 162, 176, 196, 230, 233, 252, 277, 283, 292, 311, 311, 312, 325, 342, 359, 413, 425, 438, 441, 448, 477, 542, 547, 554, 556, 583, 599, 603, 619, 622], "ζ = 1*": [-23, -23, 56, 56, 56, 76, 79, 99, 99, 106, 111, 111, 117, 117, 117, 169, 169, 183, 239, 239, 241, 294, 296, 299, 299, 303, 309, 309, 348, 348, 418, 418, 437, 437, 454, 482, 543, 543, 556, 556, 597, 610, 610, 621, 635], "ζ = 3/2": [58, 65, 68, 76, 83, 87, 93, 94, 96, 106, 112, 121, 123, 148, 159, 185, 189, 191, 209, 223, 263, 264, 280, 288, 301, 317, 321, 335, 349, 369, 413, 422, 425, 443, 458, 471, 545, 549, 554, 563, 570, 582, 590, 610, 618]}, "(ζ, ζ, 0)": {"ζ = 0": [0, 0, 0, 37, 37, 64, 80, 82, 100, 100, 105, 105, 118, 118, 166, 191, 204, 204, 206, 206, 243, 267, 296, 298, 298, 310, 310, 311, 346, 346, 414, 414, 437, 450, 450, 488, 537, 537, 555, 555, 584, 609, 609, 628, 630], "ζ = 1/3*": [60, 64, 65, 74, 80, 89, 92, 93, 103, 112, 114, 114, 133, 159, 163, 176, 182, 203, 216, 225, 258, 264, 278, 287, 298, 318, 322, 335, 358, 359, 414, 424, 433, 444, 456, 470, 546, 548, 553, 558, 561, 593, 594, 604, 608], "ζ = 1/2": [58, 65, 68, 76, 83, 87, 93, 94, 96, 106, 112, 121, 123, 148, 159, 185, 189, 191, 209, 223, 263, 264, 280, 288, 301, 317, 321, 335, 349, 369, 413, 422, 425, 443, 458, 471, 545, 549, 554, 563, 570, 582, 590, 610, 618]}, "(0, 0, ζ)": {"ζ = 0": [0, 0, 0, 37, 37, 64, 80, 82, 100, 100, 105, 105, 118, 118, 166, 191, 204, 204, 206, 206, 243, 267, 296, 298, 298, 310, 310, 311, 346, 346, 414, 414, 437, 450, 450, 488, 537, 537, 555, 555, 584, 609, 609, 628, 630], "ζ = 3/4*": [-15, -15, 46, 49, 49, 75, 77, 93, 99, 99, 108, 108, 117, 117, 129, 177, 177, 203, 228, 232, 232, 289, 299, 299, 301, 302, 309, 309, 347, 347, 416, 416, 442, 442, 448, 484, 541, 541, 556, 556, 592, 609, 609, 624, 633], "ζ = 3/2": [-30, -30, 62, 62, 64, 72, 81, 100, 100, 106, 114, 114, 116, 116, 134, 150, 161, 161, 246, 246, 256, 288, 298, 298, 298, 305, 308, 308, 348, 348, 421, 421, 430, 430, 462, 478, 545, 545, 556, 556, 603, 610, 610, 616, 637]}}, "density_of_states": {"bin_width_cm-1": 40, "percent_of_modes": [1, 11, 16, 4, 7, 6, 5, 9, 6, 2, 7, 6, 0, 9, 6, 5], "percent_imaginary": 0.1}, "mean_frequency_cm-1": null, "zero_point_energy_meV_per_atom": null, "vibrational_entropy_J_per_K_mol_atoms": null, "isochoric_heat_capacity_J_per_K_mol_atoms": null}, "structure": {"cell": {"a": 5.766, "c": 21.775}, "sites": [["Ba", "3a", 0, 0, 0], ["Ba", "6c", 0, 0, 0.2185], ["Ru", "6c", 0, 0, 0.383], ["Ir", "3b", 0, 0, 0.5], ["O", "9e", 0.5, 0, 0], ["O", "18h", 0.1564, 0.8436, 0.5593]], "relaxed_in": "r²SCAN", "starting_structure": "a calculated one, made by putting other elements into a structure from the Materials Project or the Crystallography Open Database and relaxing it with the learned potential PET-OMat"}, "ground_state": {"method": "r²SCAN", "program": "our DFT code", "energy_above_hull_meV_per_atom": 0, "magnetic_order": "antiferromagnetic"}, "notes_on_the_results": {"notes": ["There are imaginary modes at 1 of the 4 wavevectors that were calculated. The lowest calculated mode is 30i cm⁻¹ at q = (0, 0, 3/2). It has 43% of its kinetic energy on O, 34% on Ru and 24% on Ba, and moves the atoms mostly perpendicular to c. O moves furthest. So in r²SCAN the crystal would distort at 0 K, but that functional can invent such a mode in a magnetic metal. In our test it gave a stable ferromagnet (hcp Co) a mode of about 250i cm⁻¹ in two codes, where PBEsol has a real one at 266 cm⁻¹.", "The sums over the modes don't count as values, since they need every mode to be real. With every imaginary mode taken as a real one of the same size, the sums over the zone give a mean frequency of 296 cm⁻¹, a zero-point energy of 55.1 meV per atom, and at 298 K an entropy of 24.9 and a heat capacity of 20.4 J/(K·mol of atoms). The lowest gap in the spectrum runs from 369 to 409 cm⁻¹.", "It's calculated as a metal, without LO–TO splitting, so if the real crystal has a gap, the top of each band of modes may be too low.", "The forces are those of its calculated antiferromagnetic order at 0 K.", "The remaining notes are on the crystal's structure and ground state.", "The Ru ions lie on a symmetry axis and, by a rough count from the net moment, may have their d level partly filled, and no run started from a Jahn–Teller distortion that alternates from ion to ion. So r²SCAN could have missed a gap that needs such a distortion, or an order of the orbitals or charges."]}, "run_times": {"this_property": ["Our DFT code, r²SCAN single point, 65 runs (spin-polarised): from 22 s (30 atoms, 100 k-points) to 4.7 min (30 atoms, 392 k-points) on 16 vCPUs (AMD EPYC), summing to 2.6 h.", "phonopy, phonon spectrum and thermal properties from given force constants (15 atoms): 3 s on 4 vCPUs (AMD EPYC).", "phonopy, phonon density of states from given force constants (15 atoms): 2 s on 4 vCPUs (AMD EPYC).", "phonopy, phonon dispersion from given force constants (15 atoms): 3 s on 4 vCPUs (AMD EPYC).", "Together these used 41 vCPU-hours."]}}